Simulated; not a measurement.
{"formula": "Rh2TeO6", "space_group": "P4_2/mnm", "property": "surface energy and work function", "of": {"face": "(1 1 0)", "termination": "3 O, with Rh4Te2O6 at 1.25 Å beneath it as cut"}, "method": {"name": "r²SCAN on a slab", "program": "dft", "known_error": "In our r²SCAN tests, work functions were 0.2 eV too low on average and up to 0.7 (37 faces of 16 crystals), and five elements' mean surface energies within 21% of measurement; compounds' are untested."}, "notes": ["The surface stress is rough: in our test on one face of a metal, it went from 0.8 to 1.9 N/m with the mesh and the thickness.", "The cut breaks 6.6 Rh–O (2.01 Å) and 3.3 Te–O (1.96 Å) bonds per nm², for the two new faces together.", "The slab is bare and stoichiometric. A learned potential (PET-OMat) chose its cut and starting positions, from which r²SCAN relaxed it. A reconstruction may have been missed, and no other thickness was tried.", "The values leave out spin–orbit coupling.", "The remaining notes are on the crystal's structure and ground state.", "The ground state's two gaps alone don't show whether spin–orbit coupling has inverted the bands."], "caution": "The crystal's structure or ground state is in some doubt; see the notes after the results.", "values": {"surface_energy_J_per_m2": 1.03, "work_function_eV": 6.21, "tensile_surface_stress_averaged_over_directions_N_per_m": 0.3, "outer_atoms_move_out_from_slab_middle_A": {"O": {"least": -0.18, "greatest": 0.02}}}, "structure": {"cell": {"a": 4.585, "c": 9.327}, "sites": [["Rh", "4e", 0, 0, 0.3331], ["Te", "2a", 0, 0, 0], ["O", "4f", 0.3017, 0.3017, 0], ["O", "8j", 0.3094, 0.3094, 0.3373]], "relaxed_in": "r²SCAN", "starting_structure": "a calculated one from the Materials Project", "slab": {"atoms": 72, "thickness_A": 13.0, "surface_cell": {"a": 6.48, "b": 9.33, "gamma": 90.0}}}, "ground_state": {"method": "r²SCAN", "program": "dft", "energy_above_hull_meV_per_atom": 4, "magnetic_order": "none"}, "notes_on_the_results": {"notes": ["The remaining notes are on the crystal's structure and ground state.", "In r²SCAN, a gap as narrow as this crystal's is often half the real one, or less."]}, "run_times": {"this_property": ["The learned potential PET-OMat, first guess at the structure, which DFT may not use (18 atoms): 10 s on 4 vCPUs (Intel Xeon).", "The learned potential PET-OMat, screening and relaxations of candidate slabs, 3 runs (at most 128 atoms): from 2.2 min (1 face) to 5.8 min (12 faces) on 16 vCPUs, summing to 10 min.", "r²SCAN relaxation in a fixed cell, 3 runs (cell with vacuum): from 53 s (72 atoms, 24 k-points, 7 steps) to 2.2 min (72 atoms, 32 k-points, 7 steps) on 16 vCPUs (AMD EPYC), summing to 5.0 min.", "r²SCAN single point, 6 runs: from 17 s (18 atoms, 1,080 k-points) to 7.2 min (72 atoms, 72 k-points, cell with vacuum) on 16 vCPUs, summing to 11 min.", "r²SCAN single point with band energies (54 atoms, 72 k-points, bands at 18 k-points, cell with vacuum): 72 s on 16 vCPUs (AMD EPYC).", "Together these used 7.3 vCPU-hours.", "These runs were for 3 cuts of its faces together."]}}